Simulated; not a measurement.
{"formula": "Ba2CaO2Cl2", "space_group": "I4/mmm", "property": "electric field gradients and quadrupole couplings", "method": {"name": "r²SCAN", "program": "dft", "known_error": "In our tests on 74 crystals, 83 quadrupole couplings of various elements lay typically 10% from the measured ones, and within 25% four times in five, though small ones can be far off."}, "notes": ["The gradients are for atoms at rest. Vzz is the tensor's principal value of largest size. A coupling is the size of eQVzz/h, for the isotope's tabulated quadrupole moment Q (Stone, IAEA, INDC(NDS)-0833, 2021).", "The remaining notes are on the crystal's structure and ground state.", "The gap in r²SCAN is typically 20 to 30% too narrow, by our tests."], "structure": {"cell": {"a": 4.499, "c": 15.643}, "sites": [["Ba", "4e", 0, 0, 0.3905], ["Ca", "2a", 0, 0, 0], ["O", "4c", 0, 0.5, 0], ["Cl", "4e", 0, 0, 0.1815]], "relaxed_in": "r²SCAN", "starting_structure": "a calculated one from the Alexandria database"}, "values": {"sites": {"Ba": {"Vzz_1e21_V_per_m2": 0.043, "asymmetry": 0.0, "isotope": "137Ba", "quadrupole_coupling_size_MHz": 0.243, "highest_NQR_line_MHz": 0.121}, "Ca": {"Vzz_1e21_V_per_m2": 9.95, "asymmetry": 0.0, "isotope": "43Ca", "quadrupole_coupling_size_MHz": 9.81, "highest_NQR_line_MHz": 2.1}, "O": {"Vzz_1e21_V_per_m2": -4.1, "asymmetry": 0.24, "isotope": "17O", "quadrupole_coupling_size_MHz": 2.54, "highest_NQR_line_MHz": 0.753}, "Cl": {"Vzz_1e21_V_per_m2": 0.34, "asymmetry": 0.0, "Vzz_axis": "along c (towards a neighbouring Ca)", "isotope": "35Cl", "quadrupole_coupling_size_MHz": 0.668, "highest_NQR_line_MHz": 0.334}}}, "ground_state": {"method": "r²SCAN", "program": "dft", "energy_above_hull_meV_per_atom": 29, "magnetic_order": "none"}, "notes_on_the_results": {"notes": ["By Löwdin's projections, Cl's p orbital along the axis of Vzz holds 1.81 electrons, and the two across it 1.84 each on average. These counts move charge from anions to cations, so they compare only between sites with like neighbours, and to about 0.03 electron. In our tests an imbalance of under 0.2 electron followed the gradient poorly."]}, "run_times": {"this_property": ["r²SCAN single point with electric field gradients (7 atoms, 243 k-points): 9 s on 4 vCPUs (Intel Xeon).", "r²SCAN single point (7 atoms, 243 k-points): 11 s on 4 vCPUs (Intel Xeon).", "Together these used 80 vCPU-seconds."]}}